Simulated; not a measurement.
{"material": "amorphous Be₀.₆Nb₀.₄O₁.₆ on GaN", "family": "amorphous insulators on GaN and silicon carbide", "design": {"channel": "GaN", "host": "Be", "guest": "Nb", "share": 0.4, "nitrogen": 0}, "what": "one periodic stack of amorphous Be₀.₆Nb₀.₄O₁.₆ and GaN(0001), with two interfaces", "formula": "Be30Ga120Nb20H18N120O89", "method": "Quenched from the melt with the learned potential PET-MAD, and partly relaxed in r²SCAN with the channel's inner planes held. The barriers use this stack's line-up, HSE06 edges for the channel, and dielectric-dependent PBE0 edges for the vibrating glass. The channel is two mirrored halves, whose backs are capped with hydrogen and face each other across a gap.", "check_against_measurements": {"summary": "Barriers for holes were compared with 18 photoemission values from three groups, mostly of simple oxides on GaN. A change of insulator within one group's values was 0.63 eV off, against 1.03 eV for predicting no change, but among the metal oxides alone it was hardly better than predicting no change. Barriers for electrons failed the same check (1.6 eV off, no better than no change), and oxynitrides, the interface's own dipole and the other properties are unchecked.", "properties": {"barrier for holes": {"bar": "missed, with an error in a change of 0.63 eV, where 0.5 was allowed and predicting no change gives 1.03", "least_change_taken_as_resolved": "0.65 eV"}}, "failed": {"barrier for electrons": "an error in a change of 1.63 eV, against a bar of 0.50 and 1.60 for predicting no change"}}, "known_limit": "Against 12 measured cases on GaN and SiC, ten of this method's conduction edges were within about 0.8 eV, as often high as low. MgO's was about 3 eV too low, and that of an oxide of Al and Ti 1.5 eV too high. So a change in the barrier for electrons between insulators was no better than predicting none.", "caveats": ["By our own rule, a cell is partly crystallised if its cations' strongest Bragg peak is over half a perfect crystal's. Glassy ones have 0.15 to 0.4 of it, and some lie between.", "The hybrid's gaps of these glasses can miss those of real films by about 2 eV either way. Silica's is 9.9 eV against a measured 8.9 (Afanas'ev and Stesmans, 2000), and MgO's barriers on GaN are 2.3 eV for holes and 0.1 for electrons, against a measured 1.2 and 2.8 (Supardan and colleagues, 2019)."], "quench_ps": 14.4, "partly_crystallised": false, "strongest_bragg_peak_of_the_cations": 0.141, "barriers_ev": {"electrons": 1.36, "holes": 1.374}, "r2scan_gap_at_one_k_point_ev": 2.421, "largest_force_left_ev_angstrom": 0.107, "structure_from_learned_potential": {"lattice_angstrom": [[9.567, 5.524, 0.0], [-9.567, 5.524, 0.0], [0.0, 0.0, 48.05]], "sites_fractional": [["Ga", 0.9942, 0.4979, 0.5828], ["Ga", 0.1654, 0.8331, 0.583], ["Ga", 0.998, 0.9968, 0.5846], ["Ga", 0.1651, 0.3339, 0.5859], ["Ga", 0.3358, 0.661, 0.5824], ["Ga", 0.3315, 0.1637, 0.5803], ["Ga", 0.4956, 0.4926, 0.584], ["Ga", 0.6624, 0.8402, 0.5833], ["Ga", 0.4922, 0.9931, 0.5844], ["Ga", 0.6652, 0.3309, 0.5832], ["Ga", 0.8282, 0.6644, 0.5837], ["Ga", 0.8332, 0.1668, 0.5844], ["N", 0.1668, 0.6643, 0.5719], ["N", 0.3307, 0.9966, 0.5688], ["N", 0.1628, 0.1653, 0.5714], ["N", 0.3313, 0.4933, 0.5699], ["N", 0.4944, 0.8312, 0.5689], ["N", 0.5002, 0.3322, 0.5694], ["N", 0.6609, 0.6677, 0.5724], ["N", 0.835, 0.0013, 0.5706], ["N", 0.6626, 0.1609, 0.5715], ["N", 0.8275, 0.4992, 0.5692], ["N", 0.996, 0.8302, 0.5707], ["N", 0.9984, 0.3327, 0.5708], ["Ga", 0.167, 0.6665, 0.5302], ["Ga", 0.3337, 0.9992, 0.5291], ["Ga", 0.1653, 0.1668, 0.5302], ["Ga", 0.3329, 0.4985, 0.5298], ["Ga", 0.4994, 0.8335, 0.5293], ["Ga", 0.5009, 0.3339, 0.5293], ["Ga", 0.6656, 0.6669, 0.5306], ["Ga", 0.8339, 0.0005, 0.5301], ["Ga", 0.666, 0.1654, 0.5304], ["Ga", 0.8324, 0.4999, 0.5294], ["Ga", 0.9994, 0.8332, 0.53], ["Ga", 0.0001, 0.3329, 0.5302], ["N", 0.0, 0.5, 0.5166], ["N", 0.1667, 0.8333, 0.5166], ["N", 0.0, 0.0, 0.5166], ["N", 0.1667, 0.3333, 0.5166], ["N", 0.3333, 0.6667, 0.5166], ["N", 0.3333, 0.1667, 0.5166], ["N", 0.5, 0.5, 0.5166], ["N", 0.6667, 0.8333, 0.5166], ["N", 0.5, 0.0, 0.5166], ["N", 0.6667, 0.3333, 0.5166], ["N", 0.8333, 0.6667, 0.5166], ["N", 0.8333, 0.1667, 0.5166], ["Ga", 0.0, 0.5, 0.4758], ["Ga", 0.1667, 0.8333, 0.4758], ["Ga", 0.0, 0.0, 0.4758], ["Ga", 0.1667, 0.3333, 0.4758], ["Ga", 0.3333, 0.6667, 0.4758], ["Ga", 0.3333, 0.1667, 0.4758], ["Ga", 0.5, 0.5, 0.4758], ["Ga", 0.6667, 0.8333, 0.4758], ["Ga", 0.5, 0.0, 0.4758], ["Ga", 0.6667, 0.3333, 0.4758], ["Ga", 0.8333, 0.6667, 0.4758], ["Ga", 0.8333, 0.1667, 0.4758], ["N", 0.1667, 0.6667, 0.4625], ["N", 0.3333, 1.0, 0.4625], ["N", 0.1667, 0.1667, 0.4625], ["N", 0.3333, 0.5, 0.4625], ["N", 0.5, 0.8333, 0.4625], ["N", 0.5, 0.3333, 0.4625], ["N", 0.6667, 0.6667, 0.4625], ["N", 0.8333, 1.0, 0.4625], ["N", 0.6667, 0.1667, 0.4625], ["N", 0.8333, 0.5, 0.4625], ["N", 0.0, 0.8333, 0.4625], ["N", 1.0, 0.3333, 0.4625], ["Ga", 0.1667, 0.6667, 0.4218], ["Ga", 0.3333, 1.0, 0.4218], ["Ga", 0.1667, 0.1667, 0.4218], ["Ga", 0.3333, 0.5, 0.4218], ["Ga", 0.5, 0.8333, 0.4218], ["Ga", 0.5, 0.3333, 0.4218], ["Ga", 0.6667, 0.6667, 0.4218], ["Ga", 0.8333, 1.0, 0.4218], ["Ga", 0.6667, 0.1667, 0.4218], ["Ga", 0.8333, 0.5, 0.4218], ["Ga", 0.0, 0.8333, 0.4218], ["Ga", 1.0, 0.3333, 0.4218], ["N", 0.0, 0.5, 0.4085], ["N", 0.1667, 0.8333, 0.4085], ["N", 0.0, 0.0, 0.4085], ["N", 0.1667, 0.3333, 0.4085], ["N", 0.3333, 0.6667, 0.4085], ["N", 0.3333, 0.1667, 0.4085], ["N", 0.5, 0.5, 0.4085], ["N", 0.6667, 0.8333, 0.4085], ["N", 0.5, 0.0, 0.4085], ["N", 0.6667, 0.3333, 0.4085], ["N", 0.8333, 0.6667, 0.4085], ["N", 0.8333, 0.1667, 0.4085], ["Ga", 0.0, 0.5, 0.3677], ["Ga", 0.1667, 0.8333, 0.3677], ["Ga", 0.0, 0.0, 0.3677], ["Ga", 0.1667, 0.3333, 0.3677], ["Ga", 0.3333, 0.6667, 0.3677], ["Ga", 0.3333, 0.1667, 0.3677], ["Ga", 0.5, 0.5, 0.3677], ["Ga", 0.6667, 0.8333, 0.3677], ["Ga", 0.5, 0.0, 0.3677], ["Ga", 0.6667, 0.3333, 0.3677], ["Ga", 0.8333, 0.6667, 0.3677], ["Ga", 0.8333, 0.1667, 0.3677], ["N", 0.1667, 0.6667, 0.3544], ["N", 0.3333, 1.0, 0.3544], ["N", 0.1667, 0.1667, 0.3544], ["N", 0.3333, 0.5, 0.3544], ["N", 0.5, 0.8333, 0.3544], ["N", 0.5, 0.3333, 0.3544], ["N", 0.6667, 0.6667, 0.3544], ["N", 0.8333, 1.0, 0.3544], ["N", 0.6667, 0.1667, 0.3544], ["N", 0.8333, 0.5, 0.3544], ["N", 0.0, 0.8333, 0.3544], ["N", 1.0, 0.3333, 0.3544], ["H", 0.3333, 1.0, 0.3332], ["H", 0.1667, 0.1667, 0.3332], ["H", 0.3333, 0.5, 0.3332], ["H", 0.5, 0.8333, 0.3332], ["H", 0.6667, 0.6667, 0.3332], ["H", 0.6667, 0.1667, 0.3332], ["H", 0.8333, 0.5, 0.3332], ["H", 0.0, 0.8333, 0.3332], ["H", 1.0, 0.3333, 0.3332], ["Ga", 0.0009, 0.5023, 0.0002], ["Ga", 0.1685, 0.835, 0.9998], ["Ga", 0.0014, 0.0018, 0.9993], ["Ga", 0.1695, 0.3363, 0.0009], ["Ga", 0.3351, 0.6644, 0.001], ["Ga", 0.3315, 0.1634, 0.0006], ["Ga", 0.5004, 0.5002, 0.0009], ["Ga", 0.6717, 0.8341, 0.0002], ["Ga", 0.496, 0.992, 0.9974], ["Ga", 0.6656, 0.3289, 0.002], ["Ga", 0.8355, 0.6655, 0.0008], ["Ga", 0.8382, 0.1668, 0.9992], ["N", 0.1684, 0.6681, 0.013], ["N", 0.3354, 0.9992, 0.0136], ["N", 0.1659, 0.1679, 0.0135], ["N", 0.3352, 0.4988, 0.0143], ["N", 0.504, 0.8307, 0.0132], ["N", 0.4987, 0.3323, 0.0129], ["N", 0.6681, 0.6659, 0.0134], ["N", 0.8352, 0.9994, 0.0137], ["N", 0.6658, 0.1599, 0.0119], ["N", 0.8326, 0.4983, 0.0143], ["N", 0.9998, 0.8341, 0.0131], ["N", 0.0017, 0.3361, 0.0131], ["Ga", 0.1668, 0.6671, 0.0538], ["Ga", 0.3341, 0.9997, 0.0538], ["Ga", 0.1663, 0.1665, 0.054], ["Ga", 0.3335, 0.4999, 0.0545], ["Ga", 0.5011, 0.8337, 0.0537], ["Ga", 0.4995, 0.3331, 0.0541], ["Ga", 0.6671, 0.6671, 0.0541], ["Ga", 0.8338, 0.9999, 0.0539], ["Ga", 0.6662, 0.1643, 0.0533], ["Ga", 0.8336, 0.5001, 0.0545], ["Ga", 0.0002, 0.8339, 0.0538], ["Ga", 0.9999, 0.3336, 0.0538], ["N", 0.0, 0.5, 0.0674], ["N", 0.1667, 0.8333, 0.0674], ["N", 0.0, 0.0, 0.0674], ["N", 0.1667, 0.3333, 0.0674], ["N", 0.3333, 0.6667, 0.0674], ["N", 0.3333, 0.1667, 0.0674], ["N", 0.5, 0.5, 0.0674], ["N", 0.6667, 0.8333, 0.0674], ["N", 0.5, 0.0, 0.0674], ["N", 0.6667, 0.3333, 0.0674], ["N", 0.8333, 0.6667, 0.0674], ["N", 0.8333, 0.1667, 0.0674], ["Ga", 0.0, 0.5, 0.1081], ["Ga", 0.1667, 0.8333, 0.1081], ["Ga", 0.0, 0.0, 0.1081], ["Ga", 0.1667, 0.3333, 0.1081], ["Ga", 0.3333, 0.6667, 0.1081], ["Ga", 0.3333, 0.1667, 0.1081], ["Ga", 0.5, 0.5, 0.1081], ["Ga", 0.6667, 0.8333, 0.1081], ["Ga", 0.5, 0.0, 0.1081], ["Ga", 0.6667, 0.3333, 0.1081], ["Ga", 0.8333, 0.6667, 0.1081], ["Ga", 0.8333, 0.1667, 0.1081], ["N", 0.1667, 0.6667, 0.1214], ["N", 0.3333, 1.0, 0.1214], ["N", 0.1667, 0.1667, 0.1214], ["N", 0.3333, 0.5, 0.1214], ["N", 0.5, 0.8333, 0.1214], ["N", 0.5, 0.3333, 0.1214], ["N", 0.6667, 0.6667, 0.1214], ["N", 0.8333, 1.0, 0.1214], ["N", 0.6667, 0.1667, 0.1214], ["N", 0.8333, 0.5, 0.1214], ["N", 0.0, 0.8333, 0.1214], ["N", 1.0, 0.3333, 0.1214], ["Ga", 0.1667, 0.6667, 0.1622], ["Ga", 0.3333, 1.0, 0.1622], ["Ga", 0.1667, 0.1667, 0.1622], ["Ga", 0.3333, 0.5, 0.1622], ["Ga", 0.5, 0.8333, 0.1622], ["Ga", 0.5, 0.3333, 0.1622], ["Ga", 0.6667, 0.6667, 0.1622], ["Ga", 0.8333, 1.0, 0.1622], ["Ga", 0.6667, 0.1667, 0.1622], ["Ga", 0.8333, 0.5, 0.1622], ["Ga", 0.0, 0.8333, 0.1622], ["Ga", 1.0, 0.3333, 0.1622], ["N", 0.0, 0.5, 0.1755], ["N", 0.1667, 0.8333, 0.1755], ["N", 0.0, 0.0, 0.1755], ["N", 0.1667, 0.3333, 0.1755], ["N", 0.3333, 0.6667, 0.1755], ["N", 0.3333, 0.1667, 0.1755], ["N", 0.5, 0.5, 0.1755], ["N", 0.6667, 0.8333, 0.1755], ["N", 0.5, 0.0, 0.1755], ["N", 0.6667, 0.3333, 0.1755], ["N", 0.8333, 0.6667, 0.1755], ["N", 0.8333, 0.1667, 0.1755], ["Ga", 0.0, 0.5, 0.2162], ["Ga", 0.1667, 0.8333, 0.2162], ["Ga", 0.0, 0.0, 0.2162], ["Ga", 0.1667, 0.3333, 0.2162], ["Ga", 0.3333, 0.6667, 0.2162], ["Ga", 0.3333, 0.1667, 0.2162], ["Ga", 0.5, 0.5, 0.2162], ["Ga", 0.6667, 0.8333, 0.2162], ["Ga", 0.5, 0.0, 0.2162], ["Ga", 0.6667, 0.3333, 0.2162], ["Ga", 0.8333, 0.6667, 0.2162], ["Ga", 0.8333, 0.1667, 0.2162], ["N", 0.1667, 0.6667, 0.2295], ["N", 0.3333, 1.0, 0.2295], ["N", 0.1667, 0.1667, 0.2295], ["N", 0.3333, 0.5, 0.2295], ["N", 0.5, 0.8333, 0.2295], ["N", 0.5, 0.3333, 0.2295], ["N", 0.6667, 0.6667, 0.2295], ["N", 0.8333, 1.0, 0.2295], ["N", 0.6667, 0.1667, 0.2295], ["N", 0.8333, 0.5, 0.2295], ["N", 0.0, 0.8333, 0.2295], ["N", 1.0, 0.3333, 0.2295], ["H", 0.3333, 1.0, 0.2508], ["H", 0.1667, 0.1667, 0.2508], ["H", 0.3333, 0.5, 0.2508], ["H", 0.5, 0.8333, 0.2508], ["H", 0.6667, 0.6667, 0.2508], ["H", 0.6667, 0.1667, 0.2508], ["H", 0.8333, 0.5, 0.2508], ["H", 0.0, 0.8333, 0.2508], ["H", 1.0, 0.3333, 0.2508], ["O", 0.1471, 0.8501, 0.9623], ["O", 0.8794, 0.6819, 0.8632], ["Be", 0.6707, 0.9735, 0.783], ["Be", 0.9377, 0.805, 0.6991], ["O", 0.5827, 0.7524, 0.8592], ["Be", 0.3033, 0.5116, 0.9468], ["Be", 0.7569, 0.0251, 0.6361], ["O", 0.2453, 0.1974, 0.7049], ["O", 0.3075, 0.8003, 0.8245], ["Nb", 0.4404, 0.3149, 0.7046], ["Nb", 0.3104, 0.0043, 0.6429], ["Be", 0.8896, 0.2342, 0.7804], ["O", 0.5216, 0.1861, 0.7107], ["Be", 0.5347, 0.1448, 0.6778], ["O", 0.401, 0.7896, 0.9169], ["Nb", 0.1401, 0.5273, 0.6868], ["Be", 0.5382, 0.2393, 0.8484], ["O", 0.0067, 0.9657, 0.7034], ["O", 0.0255, 0.314, 0.9102], ["O", 0.8396, 0.2847, 0.7204], ["O", 0.8066, 0.1962, 0.8652], ["O", 0.0179, 0.3514, 0.7626], ["O", 0.3464, 0.4471, 0.8458], ["O", 0.1715, 0.8704, 0.6206], ["O", 0.0995, 0.8267, 0.764], ["O", 0.6492, 0.9052, 0.618], ["Nb", 0.6747, 0.1841, 0.7392], ["Nb", 0.4395, 0.5623, 0.6477], ["O", 0.2478, 0.9522, 0.7183], ["O", 0.4388, 0.6602, 0.81], ["Be", 0.8369, 0.9952, 0.9496], ["Nb", 0.6594, 0.6562, 0.941], ["O", 0.164, 0.7717, 0.8756], ["O", 0.3206, 0.7533, 0.7121], ["O", 0.7829, 0.9663, 0.6641], ["O", 0.4477, 0.9263, 0.8659], ["O", 0.8122, 0.6398, 0.9621], ["Be", 0.7268, 0.1456, 0.8248], ["Be", 0.1334, 0.2447, 0.6972], ["O", 0.6585, 0.2942, 0.7622], ["O", 0.8777, 0.247, 0.8112], ["O", 0.3693, 0.5857, 0.7463], ["O", 0.8811, 0.7825, 0.6692], ["O", 0.1111, 0.3514, 0.7116], ["O", 0.4072, 0.9741, 0.6772], ["O", 0.4565, 0.936, 0.9616], ["Be", 0.2519, 0.0797, 0.8375], ["O", 0.6132, 0.7906, 0.7076], ["O", 0.7625, 0.1086, 0.7661], ["O", 0.0172, 0.7077, 0.8187], ["O", 0.3268, 0.6604, 0.8631], ["O", 0.98, 0.9895, 0.6234], ["Be", 0.3978, 0.7921, 0.9492], ["O", 0.173, 0.001, 0.6667], ["O", 0.2399, 0.0006, 0.8098], ["O", 0.0144, 0.8671, 0.9141], ["O", 0.4416, 0.9459, 0.6222], ["Be", 0.171, 0.0239, 0.7013], ["Nb", 0.1889, 0.5097, 0.775], ["O", 0.5044, 0.5325, 0.9615], ["O", 0.8665, 0.0539, 0.9176], ["O", 0.4798, 0.4449, 0.6234], ["O", 0.5115, 0.9774, 0.7316], ["O", 0.8731, 0.1497, 0.9624], ["O", 0.0759, 0.5457, 0.7233], ["O", 0.1206, 0.998, 0.8563], ["Nb", 0.4469, 0.9603, 0.9037], ["O", 0.8276, 0.4901, 0.6627], ["O", 0.5938, 0.8402, 0.7662], ["O", 0.3168, 0.5085, 0.9143], ["O", 0.1904, 0.3635, 0.9618], ["Nb", 0.4224, 0.5836, 0.8829], ["Nb", 0.144, 0.7593, 0.7326], ["Nb", 0.4983, 0.8072, 0.834], ["Nb", 0.4926, 0.7822, 0.7339], ["O", 0.1986, 0.6918, 0.6677], ["O", 0.2228, 0.698, 0.7689], ["Be", 0.8933, 0.5763, 0.6351], ["Nb", 0.0613, 0.2143, 0.936], ["Nb", 0.9687, 0.9882, 0.662], ["O", 0.2928, 0.509, 0.6736], ["O", 0.0042, 0.0184, 0.9599], ["O", 0.4849, 0.4537, 0.68], ["O", 0.6837, 0.1811, 0.6685], ["Be", 0.3982, 0.3517, 0.8575], ["O", 0.3063, 0.4269, 0.7858], ["O", 0.387, 0.2156, 0.8465], ["O", 0.0687, 0.1893, 0.6676], ["O", 0.645, 0.9778, 0.8151], ["O", 0.8264, 0.3665, 0.9132], ["O", 0.9743, 0.509, 0.9624], ["O", 0.6443, 0.3444, 0.871], ["Be", 0.3949, 0.4676, 0.7574], ["O", 0.6715, 0.3311, 0.9633], ["O", 0.6291, 0.0899, 0.9135], ["Be", 0.4072, 0.0026, 0.7121], ["Nb", 0.822, 0.1934, 0.9021], ["O", 0.6376, 0.2098, 0.8319], ["Be", 0.7693, 0.6936, 0.648], ["O", 0.8399, 0.1784, 0.6237], ["Be", 0.6259, 0.4454, 0.8894], ["O", 0.588, 0.6879, 0.9099], ["O", 0.9842, 0.7156, 0.7142], ["Be", 0.6321, 0.8205, 0.6745], ["O", 0.1671, 0.1588, 0.9179], ["Be", 0.4977, 0.2949, 0.6335], ["Be", 0.7527, 0.3257, 0.853], ["O", 0.9467, 0.4922, 0.6192], ["Be", 0.9176, 0.6028, 0.8415], ["O", 0.4816, 0.7918, 0.6634], ["Be", 0.494, 0.8376, 0.6315], ["O", 0.3356, 0.6477, 0.9629], ["O", 0.7045, 0.5297, 0.9173], ["O", 0.8909, 0.454, 0.8412], ["O", 0.8233, 0.6529, 0.6222], ["O", 0.299, 0.1381, 0.9634], ["Be", 0.2769, 0.7691, 0.8581], ["O", 0.7167, 0.8395, 0.9604], ["O", 0.1175, 0.4917, 0.8095], ["Nb", 0.1766, 0.8193, 0.8006], ["O", 0.456, 0.3991, 0.7385], ["Nb", 0.0396, 0.8356, 0.8769], ["Nb", 0.8073, 0.3284, 0.6476], ["Nb", 0.176, 0.9972, 0.9393], ["Be", 0.9634, 0.3973, 0.8227], ["Be", 0.078, 0.3049, 0.6466], ["O", 0.4055, 0.6651, 0.6186], ["O", 0.4909, 0.4466, 0.8818], ["O", 0.0051, 0.3834, 0.6625], ["Be", 0.3586, 0.4998, 0.8162], ["O", 0.4607, 0.2174, 0.6629], ["O", 0.3635, 0.161, 0.6179], ["O", 0.6501, 0.3163, 0.6219], ["O", 0.1797, 0.3641, 0.623], ["Nb", 0.8118, 0.4655, 0.9427], ["Be", 0.9968, 0.3636, 0.7293], ["O", 0.3129, 0.0127, 0.9121], ["O", 0.631, 0.6913, 0.6543], ["Be", 0.3594, 0.8046, 0.6789]]}, "structure_after_r2scan": {"lattice_angstrom": [[9.567, 5.524, 0.0], [-9.567, 5.524, 0.0], [0.0, 0.0, 48.05]], "sites_fractional": [["Ga", 0.9956, 0.5005, 0.5829], ["Ga", 0.1669, 0.8358, 0.5837], ["Ga", 0.9989, 0.9992, 0.5849], ["Ga", 0.1646, 0.3348, 0.5855], ["Ga", 0.3376, 0.6629, 0.5832], ["Ga", 0.3325, 0.1656, 0.5807], ["Ga", 0.4959, 0.4949, 0.5844], ["Ga", 0.6637, 0.842, 0.5835], ["Ga", 0.4931, 0.9947, 0.5846], ["Ga", 0.6655, 0.3327, 0.5831], ["Ga", 0.8291, 0.6664, 0.5842], ["Ga", 0.8335, 0.1691, 0.5844], ["N", 0.1688, 0.6672, 0.5721], ["N", 0.3318, 0.9987, 0.5691], ["N", 0.1638, 0.1663, 0.5713], ["N", 0.3323, 0.4955, 0.5701], ["N", 0.4957, 0.833, 0.5691], ["N", 0.5006, 0.3344, 0.5697], ["N", 0.6618, 0.6693, 0.5726], ["N", 0.8359, 0.0036, 0.5707], ["N", 0.6629, 0.1629, 0.5715], ["N", 0.8281, 0.5013, 0.5695], ["N", 0.9974, 0.8323, 0.5711], ["N", 0.9981, 0.3347, 0.5706], ["Ga", 0.1675, 0.667, 0.5304], ["Ga", 0.3337, 0.9994, 0.5293], ["Ga", 0.1655, 0.1668, 0.5303], ["Ga", 0.3331, 0.499, 0.5299], ["Ga", 0.4994, 0.8337, 0.5294], ["Ga", 0.5008, 0.3342, 0.5294], ["Ga", 0.6658, 0.667, 0.5307], ["Ga", 0.8341, 0.0009, 0.5302], ["Ga", 0.666, 0.1656, 0.5304], ["Ga", 0.8324, 0.5002, 0.5295], ["Ga", 0.9996, 0.8335, 0.5303], ["Ga", 0.9999, 0.3332, 0.5302], ["N", 0.0, 0.5, 0.5166], ["N", 0.1667, 0.8333, 0.5166], ["N", 0.0, 0.0, 0.5166], ["N", 0.1667, 0.3333, 0.5166], ["N", 0.3333, 0.6667, 0.5166], ["N", 0.3333, 0.1667, 0.5166], ["N", 0.5, 0.5, 0.5166], ["N", 0.6667, 0.8333, 0.5166], ["N", 0.5, 0.0, 0.5166], ["N", 0.6667, 0.3333, 0.5166], ["N", 0.8333, 0.6667, 0.5166], ["N", 0.8333, 0.1667, 0.5166], ["Ga", 0.0, 0.5, 0.4758], ["Ga", 0.1667, 0.8333, 0.4758], ["Ga", 0.0, 0.0, 0.4758], ["Ga", 0.1667, 0.3333, 0.4758], ["Ga", 0.3333, 0.6667, 0.4758], ["Ga", 0.3333, 0.1667, 0.4758], ["Ga", 0.5, 0.5, 0.4758], ["Ga", 0.6667, 0.8333, 0.4758], ["Ga", 0.5, 0.0, 0.4758], ["Ga", 0.6667, 0.3333, 0.4758], ["Ga", 0.8333, 0.6667, 0.4758], ["Ga", 0.8333, 0.1667, 0.4758], ["N", 0.1667, 0.6667, 0.4625], ["N", 0.3333, 1.0, 0.4625], ["N", 0.1667, 0.1667, 0.4625], ["N", 0.3333, 0.5, 0.4625], ["N", 0.5, 0.8333, 0.4625], ["N", 0.5, 0.3333, 0.4625], ["N", 0.6667, 0.6667, 0.4625], ["N", 0.8333, 1.0, 0.4625], ["N", 0.6667, 0.1667, 0.4625], ["N", 0.8333, 0.5, 0.4625], ["N", 0.0, 0.8333, 0.4625], ["N", 1.0, 0.3333, 0.4625], ["Ga", 0.1667, 0.6667, 0.4218], ["Ga", 0.3333, 1.0, 0.4218], ["Ga", 0.1667, 0.1667, 0.4218], ["Ga", 0.3333, 0.5, 0.4218], ["Ga", 0.5, 0.8333, 0.4218], ["Ga", 0.5, 0.3333, 0.4218], ["Ga", 0.6667, 0.6667, 0.4218], ["Ga", 0.8333, 1.0, 0.4218], ["Ga", 0.6667, 0.1667, 0.4218], ["Ga", 0.8333, 0.5, 0.4218], ["Ga", 0.0, 0.8333, 0.4218], ["Ga", 1.0, 0.3333, 0.4218], ["N", 0.0, 0.5, 0.4085], ["N", 0.1667, 0.8333, 0.4085], ["N", 0.0, 0.0, 0.4085], ["N", 0.1667, 0.3333, 0.4085], ["N", 0.3333, 0.6667, 0.4085], ["N", 0.3333, 0.1667, 0.4085], ["N", 0.5, 0.5, 0.4085], ["N", 0.6667, 0.8333, 0.4085], ["N", 0.5, 0.0, 0.4085], ["N", 0.6667, 0.3333, 0.4085], ["N", 0.8333, 0.6667, 0.4085], ["N", 0.8333, 0.1667, 0.4085], ["Ga", 0.0, 0.5, 0.3677], ["Ga", 0.1667, 0.8333, 0.3677], ["Ga", 0.0, 0.0, 0.3677], ["Ga", 0.1667, 0.3333, 0.3677], ["Ga", 0.3333, 0.6667, 0.3677], ["Ga", 0.3333, 0.1667, 0.3677], ["Ga", 0.5, 0.5, 0.3677], ["Ga", 0.6667, 0.8333, 0.3677], ["Ga", 0.5, 0.0, 0.3677], ["Ga", 0.6667, 0.3333, 0.3677], ["Ga", 0.8333, 0.6667, 0.3677], ["Ga", 0.8333, 0.1667, 0.3677], ["N", 0.1667, 0.6667, 0.3544], ["N", 0.3333, 1.0, 0.3544], ["N", 0.1667, 0.1667, 0.3544], ["N", 0.3333, 0.5, 0.3544], ["N", 0.5, 0.8333, 0.3544], ["N", 0.5, 0.3333, 0.3544], ["N", 0.6667, 0.6667, 0.3544], ["N", 0.8333, 1.0, 0.3544], ["N", 0.6667, 0.1667, 0.3544], ["N", 0.8333, 0.5, 0.3544], ["N", 0.0, 0.8333, 0.3544], ["N", 1.0, 0.3333, 0.3544], ["H", 0.3333, 1.0, 0.3332], ["H", 0.1667, 0.1667, 0.3332], ["H", 0.3333, 0.5, 0.3332], ["H", 0.5, 0.8333, 0.3332], ["H", 0.6667, 0.6667, 0.3332], ["H", 0.6667, 0.1667, 0.3332], ["H", 0.8333, 0.5, 0.3332], ["H", 0.0, 0.8333, 0.3332], ["H", 1.0, 0.3333, 0.3332], ["Ga", 0.0008, 0.5025, 0.9997], ["Ga", 0.1694, 0.8363, 0.0001], ["Ga", 0.0029, 0.0032, 0.9996], ["Ga", 0.1703, 0.3381, 0.0008], ["Ga", 0.336, 0.6658, 0.001], ["Ga", 0.3335, 0.1653, 0.0009], ["Ga", 0.5028, 0.5016, 0.0012], ["Ga", 0.6737, 0.835, 0.0006], ["Ga", 0.4972, 0.9929, 0.9972], ["Ga", 0.6675, 0.3305, 0.0012], ["Ga", 0.8368, 0.6656, 0.0006], ["Ga", 0.8394, 0.1677, 0.9994], ["N", 0.1685, 0.6684, 0.0128], ["N", 0.3369, 0.0003, 0.0136], ["N", 0.1675, 0.1699, 0.0135], ["N", 0.3368, 0.5003, 0.0142], ["N", 0.505, 0.8315, 0.0132], ["N", 0.5012, 0.3335, 0.013], ["N", 0.6703, 0.6672, 0.0138], ["N", 0.8369, 0.0008, 0.014], ["N", 0.667, 0.1614, 0.0117], ["N", 0.8338, 0.4985, 0.0142], ["N", 0.001, 0.8352, 0.0131], ["N", 0.0029, 0.3374, 0.0131], ["Ga", 0.1666, 0.667, 0.0537], ["Ga", 0.3343, 0.9998, 0.0538], ["Ga", 0.1663, 0.1669, 0.054], ["Ga", 0.3337, 0.5, 0.0545], ["Ga", 0.5011, 0.8338, 0.0537], ["Ga", 0.5, 0.3333, 0.054], ["Ga", 0.6674, 0.6673, 0.0542], ["Ga", 0.8339, 0.0001, 0.0541], ["Ga", 0.6662, 0.1647, 0.0531], ["Ga", 0.8336, 0.5, 0.0543], ["Ga", 0.0001, 0.8339, 0.0538], ["Ga", 0.0001, 0.3339, 0.0538], ["N", 0.0, 0.5, 0.0674], ["N", 0.1667, 0.8333, 0.0674], ["N", 0.0, 0.0, 0.0674], ["N", 0.1667, 0.3333, 0.0674], ["N", 0.3333, 0.6667, 0.0674], ["N", 0.3333, 0.1667, 0.0674], ["N", 0.5, 0.5, 0.0674], ["N", 0.6667, 0.8333, 0.0674], ["N", 0.5, 0.0, 0.0674], ["N", 0.6667, 0.3333, 0.0674], ["N", 0.8333, 0.6667, 0.0674], ["N", 0.8333, 0.1667, 0.0674], ["Ga", 0.0, 0.5, 0.1081], ["Ga", 0.1667, 0.8333, 0.1081], ["Ga", 0.0, 0.0, 0.1081], ["Ga", 0.1667, 0.3333, 0.1081], ["Ga", 0.3333, 0.6667, 0.1081], ["Ga", 0.3333, 0.1667, 0.1081], ["Ga", 0.5, 0.5, 0.1081], ["Ga", 0.6667, 0.8333, 0.1081], ["Ga", 0.5, 0.0, 0.1081], ["Ga", 0.6667, 0.3333, 0.1081], ["Ga", 0.8333, 0.6667, 0.1081], ["Ga", 0.8333, 0.1667, 0.1081], ["N", 0.1667, 0.6667, 0.1214], ["N", 0.3333, 1.0, 0.1214], ["N", 0.1667, 0.1667, 0.1214], ["N", 0.3333, 0.5, 0.1214], ["N", 0.5, 0.8333, 0.1214], ["N", 0.5, 0.3333, 0.1214], ["N", 0.6667, 0.6667, 0.1214], ["N", 0.8333, 1.0, 0.1214], ["N", 0.6667, 0.1667, 0.1214], ["N", 0.8333, 0.5, 0.1214], ["N", 0.0, 0.8333, 0.1214], ["N", 1.0, 0.3333, 0.1214], ["Ga", 0.1667, 0.6667, 0.1622], ["Ga", 0.3333, 1.0, 0.1622], ["Ga", 0.1667, 0.1667, 0.1622], ["Ga", 0.3333, 0.5, 0.1622], ["Ga", 0.5, 0.8333, 0.1622], ["Ga", 0.5, 0.3333, 0.1622], ["Ga", 0.6667, 0.6667, 0.1622], ["Ga", 0.8333, 1.0, 0.1622], ["Ga", 0.6667, 0.1667, 0.1622], ["Ga", 0.8333, 0.5, 0.1622], ["Ga", 0.0, 0.8333, 0.1622], ["Ga", 1.0, 0.3333, 0.1622], ["N", 0.0, 0.5, 0.1755], ["N", 0.1667, 0.8333, 0.1755], ["N", 0.0, 0.0, 0.1755], ["N", 0.1667, 0.3333, 0.1755], ["N", 0.3333, 0.6667, 0.1755], ["N", 0.3333, 0.1667, 0.1755], ["N", 0.5, 0.5, 0.1755], ["N", 0.6667, 0.8333, 0.1755], ["N", 0.5, 0.0, 0.1755], ["N", 0.6667, 0.3333, 0.1755], ["N", 0.8333, 0.6667, 0.1755], ["N", 0.8333, 0.1667, 0.1755], ["Ga", 0.0, 0.5, 0.2162], ["Ga", 0.1667, 0.8333, 0.2162], ["Ga", 0.0, 0.0, 0.2162], ["Ga", 0.1667, 0.3333, 0.2162], ["Ga", 0.3333, 0.6667, 0.2162], ["Ga", 0.3333, 0.1667, 0.2162], ["Ga", 0.5, 0.5, 0.2162], ["Ga", 0.6667, 0.8333, 0.2162], ["Ga", 0.5, 0.0, 0.2162], ["Ga", 0.6667, 0.3333, 0.2162], ["Ga", 0.8333, 0.6667, 0.2162], ["Ga", 0.8333, 0.1667, 0.2162], ["N", 0.1667, 0.6667, 0.2295], ["N", 0.3333, 1.0, 0.2295], ["N", 0.1667, 0.1667, 0.2295], ["N", 0.3333, 0.5, 0.2295], ["N", 0.5, 0.8333, 0.2295], ["N", 0.5, 0.3333, 0.2295], ["N", 0.6667, 0.6667, 0.2295], ["N", 0.8333, 1.0, 0.2295], ["N", 0.6667, 0.1667, 0.2295], ["N", 0.8333, 0.5, 0.2295], ["N", 0.0, 0.8333, 0.2295], ["N", 1.0, 0.3333, 0.2295], ["H", 0.3333, 1.0, 0.2508], ["H", 0.1667, 0.1667, 0.2508], ["H", 0.3333, 0.5, 0.2508], ["H", 0.5, 0.8333, 0.2508], ["H", 0.6667, 0.6667, 0.2508], ["H", 0.6667, 0.1667, 0.2508], ["H", 0.8333, 0.5, 0.2508], ["H", 0.0, 0.8333, 0.2508], ["H", 1.0, 0.3333, 0.2508], ["O", 0.1536, 0.8548, 0.9625], ["O", 0.8945, 0.7039, 0.862], ["Be", 0.683, 0.9951, 0.7855], ["Be", 0.9458, 0.821, 0.7005], ["O", 0.5897, 0.7584, 0.8613], ["Be", 0.287, 0.5152, 0.9459], ["Be", 0.7598, 0.029, 0.636], ["O", 0.2524, 0.2115, 0.7055], ["O", 0.3268, 0.8147, 0.8236], ["Nb", 0.4475, 0.3264, 0.7054], ["Nb", 0.3166, 0.0118, 0.6436], ["Be", 0.9021, 0.2549, 0.783], ["O", 0.5275, 0.199, 0.7114], ["Be", 0.5407, 0.1576, 0.6787], ["O", 0.4063, 0.7929, 0.9165], ["Nb", 0.1399, 0.5325, 0.6861], ["Be", 0.5538, 0.2597, 0.8484], ["O", 0.0152, 0.9815, 0.7038], ["O", 0.0242, 0.3092, 0.9089], ["O", 0.848, 0.3052, 0.7231], ["O", 0.8108, 0.1553, 0.8641], ["O", 0.0304, 0.3749, 0.7644], ["O", 0.3624, 0.4592, 0.8469], ["O", 0.1778, 0.8768, 0.6212], ["O", 0.1258, 0.8535, 0.7643], ["O", 0.6528, 0.9065, 0.6185], ["Nb", 0.6815, 0.2013, 0.7411], ["Nb", 0.4501, 0.5724, 0.6491], ["O", 0.2556, 0.9658, 0.7176], ["O", 0.4571, 0.6716, 0.8109], ["Be", 0.8417, 0.9959, 0.9506], ["Nb", 0.666, 0.659, 0.9418], ["O", 0.1776, 0.791, 0.8739], ["O", 0.3341, 0.7726, 0.7137], ["O", 0.7872, 0.976, 0.6647], ["O", 0.4567, 0.9344, 0.8661], ["O", 0.8172, 0.6389, 0.9623], ["Be", 0.754, 0.1589, 0.8311], ["Be", 0.1392, 0.2571, 0.6981], ["O", 0.6578, 0.3097, 0.7632], ["O", 0.9003, 0.2652, 0.8141], ["O", 0.3829, 0.602, 0.7485], ["O", 0.8908, 0.7941, 0.6703], ["O", 0.1157, 0.3648, 0.7123], ["O", 0.4168, 0.9863, 0.6778], ["O", 0.4625, 0.9398, 0.9611], ["Be", 0.2648, 0.0959, 0.8388], ["O", 0.6225, 0.8077, 0.709], ["O", 0.7711, 0.1325, 0.7691], ["O", 0.036, 0.7286, 0.818], ["O", 0.3334, 0.6696, 0.8627], ["O", 0.9818, 0.9983, 0.6239], ["Be", 0.403, 0.7958, 0.9489], ["O", 0.1803, 0.0133, 0.6669], ["O", 0.2596, 0.0188, 0.8115], ["O", 0.0223, 0.8765, 0.914], ["O", 0.4471, 0.9511, 0.6226], ["Be", 0.1793, 0.0382, 0.7013], ["Nb", 0.2058, 0.5254, 0.7772], ["O", 0.5158, 0.5339, 0.9624], ["O", 0.8655, 0.0485, 0.9184], ["O", 0.4839, 0.4528, 0.624], ["O", 0.5197, 0.9951, 0.7335], ["O", 0.8767, 0.1506, 0.9628], ["O", 0.0812, 0.561, 0.7222], ["O", 0.1318, 0.0203, 0.857], ["Nb", 0.4486, 0.9639, 0.9038], ["O", 0.8345, 0.499, 0.6628], ["O", 0.6035, 0.864, 0.7679], ["O", 0.3073, 0.5143, 0.9141], ["O", 0.186, 0.3682, 0.9617], ["Nb", 0.4242, 0.5912, 0.884], ["Nb", 0.1546, 0.7734, 0.7326], ["Nb", 0.5137, 0.8183, 0.835], ["Nb", 0.5031, 0.7999, 0.7357], ["O", 0.2048, 0.7047, 0.6697], ["O", 0.2308, 0.7078, 0.7691], ["Be", 0.8995, 0.5843, 0.6353], ["Nb", 0.061, 0.2161, 0.9361], ["Nb", 0.9737, 0.999, 0.6625], ["O", 0.2941, 0.5168, 0.6727], ["O", 0.008, 0.0202, 0.9603], ["O", 0.4899, 0.4658, 0.6806], ["O", 0.6907, 0.1947, 0.6702], ["Be", 0.4072, 0.3607, 0.8598], ["O", 0.3221, 0.4381, 0.787], ["O", 0.401, 0.2277, 0.8482], ["O", 0.0737, 0.1993, 0.6686], ["O", 0.6627, 0.9916, 0.8178], ["O", 0.823, 0.3586, 0.9115], ["O", 0.9734, 0.5027, 0.9616], ["O", 0.6605, 0.393, 0.8661], ["Be", 0.4086, 0.4823, 0.7586], ["O", 0.6745, 0.3338, 0.9625], ["O", 0.6312, 0.094, 0.9127], ["Be", 0.4158, 0.0158, 0.713], ["Nb", 0.8229, 0.1821, 0.9006], ["O", 0.6619, 0.2298, 0.8347], ["Be", 0.7785, 0.7036, 0.6492], ["O", 0.8366, 0.1822, 0.6238], ["Be", 0.6322, 0.4678, 0.8892], ["O", 0.5857, 0.6884, 0.9118], ["O", 0.9898, 0.7335, 0.7169], ["Be", 0.6386, 0.8314, 0.6757], ["O", 0.172, 0.1655, 0.9188], ["Be", 0.5007, 0.3021, 0.6338], ["Be", 0.7637, 0.3736, 0.8485], ["O", 0.951, 0.4997, 0.6192], ["Be", 0.9415, 0.6292, 0.8412], ["O", 0.4871, 0.7993, 0.6642], ["Be", 0.4974, 0.841, 0.6318], ["O", 0.3355, 0.6514, 0.9628], ["O", 0.7161, 0.54, 0.9167], ["O", 0.9151, 0.4795, 0.8415], ["O", 0.8295, 0.6623, 0.6229], ["O", 0.3042, 0.1445, 0.9636], ["Be", 0.2917, 0.7839, 0.8573], ["O", 0.7221, 0.8418, 0.9615], ["O", 0.1422, 0.5082, 0.8123], ["Nb", 0.1975, 0.8401, 0.8005], ["O", 0.4655, 0.4132, 0.7388], ["Nb", 0.053, 0.855, 0.8765], ["Nb", 0.8086, 0.3345, 0.6474], ["Nb", 0.1802, 0.0019, 0.9399], ["Be", 0.9881, 0.4153, 0.8249], ["Be", 0.0796, 0.3092, 0.6467], ["O", 0.4094, 0.6698, 0.6193], ["O", 0.4844, 0.4468, 0.8862], ["O", 0.0067, 0.3878, 0.662], ["Be", 0.3754, 0.5115, 0.8172], ["O", 0.4671, 0.2291, 0.6634], ["O", 0.3674, 0.167, 0.6183], ["O", 0.6527, 0.3229, 0.622], ["O", 0.1739, 0.3603, 0.6223], ["Nb", 0.8147, 0.4626, 0.9409], ["Be", 0.0068, 0.3851, 0.7308], ["O", 0.3157, 0.0173, 0.9126], ["O", 0.6408, 0.7021, 0.656], ["Be", 0.368, 0.8161, 0.6802]]}, "definitions": "The barrier for holes is the channel's valence edge less the insulator's, and that for electrons is the insulator's conduction edge less the channel's. By our own rule, the glass's valence edge passes over one filled level for every 20 anions, which in oxides usually puts it 0.2 to 0.7 eV under the highest, and with nitrogen can put it further. Its conduction edge passes over up to as many empty levels that are spread over fewer than ten atoms.", "run_times": ["r²SCAN and HSE06 on the channel's crystal (4 atoms): 11 s on 16 vCPUs (Intel Xeon).", "melt, quench and vibrations of the glass with PET-MAD, 6 runs (117 atoms): 2,895 to 3,634 s each on 4 vCPUs (AMD EPYC).", "r²SCAN relaxation of the glass in the DFT code, 6 runs (117 atoms): 125 to 491 s each on 16 vCPUs (AMD EPYC).", "levels of the glass in the DFT code, once with HSE06 and twice with dielectric-dependent PBE0, 6 runs (117 atoms): 231 to 994 s each on 16 vCPUs (AMD EPYC, Intel Xeon).", "melt and quench of the insulator on the channel with PET-MAD, 10 runs (307 atoms): 1,601 to 3,157 s each on 16 vCPUs (AMD EPYC).", "r²SCAN relaxation of the stack in the DFT code, 10 runs (397 atoms): 401 to 808 s each on 16 vCPUs (AMD EPYC)."]}